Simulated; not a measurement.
{"formula": "La4SnSb2Te", "space_group": "I-4m2", "property": "relaxed structure and formation energy", "method": {"name": "r²SCAN+rVV10", "program": "dft"}, "notes": ["A learned potential took the relaxation's first steps, and DFT finished it. No distortion of lower symmetry was looked for, except any that an order of spins or orbitals brings, so the crystal may be unstable against one.", "The values with spin–orbit coupling rest on a further run, with no atom moved. All the others leave it out.", "The hull is built from a list of measured and predicted phases of these elements, in the same method. Most of those were relaxed by a learned potential and then loosely by DFT, which in a few left the potential's cell as it was.", "The states at the Fermi level are averaged over about 0.1 eV.", "A label such as La1 counts that element's sites, in the structure's order.", "Our list of phases has no other structure of this formula, so none was compared."], "structure": {"cell": {"a": 6.525, "c": 13.05}, "sites": [["La", "4e", 0, 0, 0.2501], ["La", "4f", 0, 0.5, 0.003], ["Sn", "2a", 0, 0, 0], ["Sb", "2b", 0, 0, 0.5], ["Sb", "2c", 0, 0.5, 0.25], ["Te", "2d", 0, 0.5, 0.75]], "relaxed_in": "r²SCAN+rVV10", "before_relaxation": {"source": "a calculated one from the Alexandria database", "space_group": "I-4m2", "cell": {"a": 6.535, "c": 13.076}, "sites": [["La", "4e", 0, 0, 0.2507], ["La", "4f", 0, 0.5, 0.0026], ["Sn", "2a", 0, 0, 0], ["Sb", "2b", 0, 0, 0.5], ["Sb", "2c", 0, 0.5, 0.25], ["Te", "2d", 0, 0.5, 0.75]]}}, "values": {"formation_energy_eV_per_atom": -1.476, "energy_above_hull_meV_per_atom": 15, "cohesive_energy_eV_per_atom": 5.04, "band_gap_eV": 0.0, "states_at_fermi_level_per_eV_per_atom": 0.16, "unenhanced_sommerfeld_coefficient_mJ_per_K2_per_mol_of_atoms": 0.39, "density_g_per_cm3": 6.25, "volume_Å3_per_atom": 34.72, "magnetic_order": "none", "formation_energy_with_spin_orbit_eV_per_atom": -1.48, "band_gap_with_spin_orbit_eV": 0.0, "states_at_fermi_level_with_spin_orbit_per_eV_per_atom": 0.15, "dimensions_of_bonding": 3, "is_polar": false, "nearest_neighbours_Å": {"La–Sb": 3.22, "La–Sn": 3.26, "La–Te": 3.26}, "neighbours": {"La1": "3 Sb at 3.26 Å, 2 Te at 3.26 Å and 1 Sn at 3.26 Å", "La2": "3 Sb (1 at 3.22 and 2 at 3.26 Å), 2 Sn at 3.26 Å and 1 Te at 3.30 Å", "Sn": "6 La at 3.26 Å [octahedron]", "Sb1": "6 La at 3.26 Å [octahedron]", "Sb2": "6 La (2 at 3.22 and 4 at 3.26 Å) [octahedron]", "Te": "6 La (4 at 3.26 and 2 at 3.30 Å) [TeLa₆ octahedron]"}, "lowest_mixture_of_other_formulas": [{"formula": "La6Sb5Te", "space_group": "C2/m", "share_of_atoms": 0.6, "formation_energy_eV_per_atom": -1.609, "structure_is_from": "Alexandria"}, {"formula": "La3SnTe2", "space_group": "C2/c", "share_of_atoms": 0.225, "formation_energy_eV_per_atom": -1.605, "structure_is_from": "Alexandria"}, {"formula": "LaSn", "space_group": "Cmcm", "share_of_atoms": 0.175, "formation_energy_eV_per_atom": -0.943, "structure_is_from": "the Materials Project"}], "energy_above_that_mixture_meV_per_atom": 15}, "notes_on_the_results": {"notes": ["The formation energy is relative to double hcp La, grey Sn, rhombohedral Sb and trigonal Te.", "No lower state came from starting with parallel or opposed spins.", "It has no gap, as the valence and conduction bands overlap, by at least 0.56 eV.", "With spin–orbit coupling it has no gap, as the valence and conduction bands overlap by at least 0.50 eV. Without it there is none, as they overlap by at least 0.56 eV. The two overlaps come from different k-points, so a change in them needn't all be the coupling's."], "on_the_method": {"known_error": "On compounds with a large volume per atom in our tests, it missed measured formation enthalpies by 0.06 eV per atom and volumes by 1.7% on average. Its competing phases and elements may have used any of our builds. Put on one zero, their energies agreed within 0.13 meV per atom in nine of ten, but about one magnetic run in fifty ended in another state."}}, "run_times": {"relaxation_and_ground_state": ["The learned potential PET-MAD, first guess at the structure, which DFT may not use (8 atoms): 15 s on 4 vCPUs (AMD EPYC).", "r²SCAN+rVV10 single point, 7 runs (8 atoms): from 11 s (128 k-points, light settings) to 35 s (392 k-points) on 4 vCPUs (AMD EPYC), summing to 2.4 min.", "r²SCAN+rVV10 single point, 2 runs (16 atoms, 64 k-points, spin-polarised, light settings): 9 to 15 s each on 16 vCPUs (AMD EPYC).", "r²SCAN+rVV10 relaxation (8 atoms, 147 k-points, 5 steps): 11 s on 16 vCPUs (AMD EPYC).", "r²SCAN+rVV10 single point with band energies, 2 runs (8 atoms, 144 k-points): 15 s (bands at 278 k-points) and 16 s (bands at 90 k-points) on 16 vCPUs (AMD EPYC).", "r²SCAN+rVV10 single point with band energies, 2 runs (8 atoms, 144 k-points): 21 s (bands at 17 k-points) and 22 s (bands at 12 k-points) on 4 vCPUs (AMD EPYC).", "r²SCAN+rVV10 single point with density of states (8 atoms, 75 k-points, 600-point k-mesh for the density of states): 28 s on 4 vCPUs (AMD EPYC).", "r²SCAN+rVV10+SOC single point with density of states (8 atoms, 75 k-points, 600-point k-mesh for the density of states): 36 s on 16 vCPUs (AMD EPYC).", "r²SCAN+rVV10+SOC single point with band energies (8 atoms, 75 k-points, bands at 11 k-points): 16 s on 16 vCPUs (AMD EPYC).", "Together these used 47 vCPU-minutes."]}}